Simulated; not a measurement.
{"formula": "Ca3Au3Ge", "space_group": "C2/m", "property": "plasma frequency and Fermi velocity", "method": {"name": "r²SCAN", "program": "The DFT code and BoltzTraP2 26.3.1", "known_error": "In our tests on 28 metals, its plasma frequencies missed the measured ones by 13% in the median and were mostly too high, most of all in the magnets Fe and FeSn, at 1.7 and 2.6 times the measured."}, "notes": ["BoltzTraP2 interpolated the bands from 3946 irreducible k-points. The sums over the Fermi surface are at 300 K, without spin–orbit coupling. The plasma frequency is Drude's, unscreened. All electrons are taken to have one mean free path λ, which isn't calculated. Correlations that make electrons heavier are left out."], "structure": {"cell": {"a": 10.884, "b": 4.29, "c": 15.147, "beta": 109.08}, "sites": [["Ca", "4i", 0.0305, 0, 0.3901], ["Ca", "4i", 0.1056, 0, 0.9209], ["Ca", "4i", 0.2472, 0, 0.2333], ["Au", "4i", 0.3601, 0, 0.456], ["Au", "4i", 0.3848, 0, 0.9227], ["Au", "4i", 0.4704, 0, 0.7662], ["Ge", "4i", 0.2623, 0, 0.6102]], "relaxed_in": "r²SCAN", "starting_structure": "a calculated one from the Alexandria database"}, "values": {"plasma_frequency_eV": 3.18, "rms_fermi_velocity_1e5_m_per_s": 4.7, "resistivity_times_mean_free_path_1e-16_ohm_m2": 24.5, "lowest_plasma_frequency_eV": 1.83, "highest_plasma_frequency_eV": 3.84, "resistivity_times_mean_free_path_along_best_axis_1e-16_ohm_m2": 16.2, "resistivity_times_mean_free_path_along_worst_axis_1e-16_ohm_m2": 69.1}, "ground_state": {"method": "r²SCAN", "program": "dft", "energy_above_hull_meV_per_atom": 59, "magnetic_order": "none"}, "notes_on_the_results": {"notes": ["The plasma frequency is 3.84 eV along b, 3.49 at 16° from the normal to the ab plane and 1.83 at 16° from a, with a root mean square of 3.18. On their own k-mesh, these sums have 0.42 states per eV and atom at the Fermi level.", "The resistivity times λ is 16.2 × 10⁻¹⁶ Ω m² along b, 21.7 at 15° from the normal to the ab plane and 69.1 at 15° from a, with a harmonic mean of 24.5."]}, "run_times": {"this_property": ["r²SCAN single point with band energies, 13 runs (14 atoms, 144 k-points): from 12 s (bands at 64 k-points) to 3.8 min (bands at 986 k-points) on 16 vCPUs, summing to 13 min.", "BoltzTraP2, band interpolation and Boltzmann transport, 4 runs (14 atoms, 8 bands): from 2 s (64 irreducible k-points) to 10 s (1,504 irreducible k-points) on 4 vCPUs (Intel Xeon), summing to 19 s.", "BoltzTraP2, band interpolation and Boltzmann transport (14 atoms, 8 bands, 3,946 irreducible k-points): 38 s on 32 vCPUs (Intel Xeon).", "Together these used 3.7 vCPU-hours."]}}